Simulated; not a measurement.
{"formula": "Ta4Ru5In", "space_group": "P4/mmm", "property": "Mössbauer parameters", "of": {"nucleus": "99Ru"}, "method": {"name": "r²SCAN", "program": "dft", "known_error": "In our tests its isomer shifts missed 11 measured ones by 0.06 mm/s on average, of a range of 1.9."}, "notes": ["The parameters are for atoms at rest. Velocities are for the γ ray of 89.4 keV. The coupling is eQVzz, for the excited level's tabulated quadrupole moment Q of +231 mb (Stone, IAEA, INDC(NDS)-0833, 2021). A site's number counts its element's sites in the structure's order.", "The hyperfine field rests on the calculated magnetic order, leaves out its orbital and dipolar parts, which can be as large, and isn't given as a value. In our tests on two oxides, with parallel spins, it was 0.9 and 2.9 times the measured one.", "The isomer shift is against Ru metal, from the density at the nucleus by a straight line that is fitted to the measured shifts of 11 sites. Four of those are complex ions, which we calculated in salts of our own choice. We haven't compared this nucleus's calculated couplings with measured ones.", "Spin–orbit coupling is left out, which can move the gradients at and beside Ta and In. In our tests it moved some heavy elements' by next to nothing, and Bi's in Bi₂Se₃ by over half.", "The gradients are those of the magnetic state, whose order, uneven filling of the orbitals or slight distortion can give a site a gradient or an asymmetry that the structure's symmetry forbids.", "The remaining notes are on the crystal's structure and ground state.", "The magnetic orders were compared without spin–orbit coupling, which is strong on Ru, and can change which is lowest.", "r²SCAN can give a metal moments that are too large, or that the real one lacks, and can choose the wrong order."], "caution": "The crystal's structure or ground state is in some doubt; see the notes after the results.", "values": {"sites": {"Ru1": {"isomer_shift_mm_per_s": 0.01, "quadrupole_coupling_mm_per_s": 0.03, "Vzz_1e21_V_per_m2": 0.37, "asymmetry": 0, "Vzz_axis": "along c", "contact_hyperfine_field_T": null}, "Ru2": {"isomer_shift_mm_per_s": -0.02, "quadrupole_coupling_mm_per_s": -0.19, "Vzz_1e21_V_per_m2": -2.48, "asymmetry": 0, "Vzz_axis": "along c (towards a neighbouring Ru)", "contact_hyperfine_field_T": null}, "Ru3": {"isomer_shift_mm_per_s": -0.35, "quadrupole_coupling_mm_per_s": -0.19, "Vzz_1e21_V_per_m2": -2.49, "asymmetry": 0, "Vzz_axis": "along c", "contact_hyperfine_field_T": null}}, "mean_isomer_shift_mm_per_s": -0.15}, "structure": {"cell": {"a": 3.182, "c": 15.712}, "sites": [["Ta", "2g", 0, 0, 0.0988], ["Ta", "2g", 0, 0, 0.2984], ["Ru", "1c", 0.5, 0.5, 0], ["Ru", "2h", 0.5, 0.5, 0.1982], ["Ru", "2h", 0.5, 0.5, 0.3906], ["In", "1b", 0, 0, 0.5]], "relaxed_in": "r²SCAN", "starting_structure": "a calculated one from the Alexandria database"}, "ground_state": {"method": "r²SCAN", "program": "dft", "energy_above_hull_meV_per_atom": 60, "magnetic_order": "ferromagnetic", "kind_of_order_is_decided_in_this_method": false}, "notes_on_the_results": {"notes": ["At Ru1 the calculation gives a contact hyperfine field of +13.4 T, counted as positive along the crystal's net spin moment.", "At Ru2 the calculation gives a contact hyperfine field of +2.4 T, counted as positive along the crystal's net spin moment.", "At Ru3 the calculation gives a contact hyperfine field of −1.9 T, counted as positive along the crystal's net spin moment.", "By Löwdin's projections, Ru1's d orbitals hold 7.33 electrons, and dxy + dx²−y² − (dxz + dyz)/2 − dz² is +0.03, with z along the axis of Vzz; Ru2's d orbitals hold 7.32 electrons, and dxy + dx²−y² − (dxz + dyz)/2 − dz² is 0.00, with z along the axis of Vzz; Ru3's d orbitals hold 7.48 electrons, and dxy + dx²−y² − (dxz + dyz)/2 − dz² is −0.04, with z along the axis of Vzz. These counts move charge from anions to cations, so they compare only between sites with like neighbours, and to about 0.03 electron. A positive imbalance makes Vzz more positive, but uneven p orbitals, which aren't counted, often outweigh it.", "The remaining notes are on the crystal's structure and ground state.", "The magnetic order is undecided, since the lowest states are too close to rank with confidence."]}, "run_times": {"this_property": ["r²SCAN single point with electric field gradients, 2 runs (10 atoms, spin-polarised): 36 s (1,176 k-points) and 65 s (2,592 k-points) on 16 vCPUs (AMD EPYC).", "r²SCAN single point (10 atoms, 576 k-points, spin-polarised): 37 s on 16 vCPUs (AMD EPYC).", "Together these used 37 vCPU-minutes."]}}